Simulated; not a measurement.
{"formula": "Rb4CuSi2O7", "space_group": "P-1", "property": "relaxed structure and formation energy", "method": {"name": "r²SCAN+U (U = 3 eV on Cu)", "program": "dft", "known_error": "On oxides, oxysalts and halides of mono- and divalent Cu in our tests, each left out of the fit of its elements' energies, it missed measured formation enthalpies by 0.02 eV per atom on average. Its competing phases and elements may have used one too. Put on one zero, their energies agreed within 0.13 meV per atom in nine of ten, but about one magnetic run in fifty ended in another state."}, "notes": ["A learned potential took the relaxation's first steps, and DFT finished it. No distortion of lower symmetry was looked for, except any that an order of spins or orbitals brings, so the crystal may be unstable against one.", "The hull is built from a list of measured and predicted phases of these elements, in the same method. Most of those were relaxed by a learned potential and then loosely by DFT, which in a few left the potential's cell as it was.", "The energies of the metals with a U, and of O₂, F₂ and Cl₂, each have a shift that is fitted to measured formation enthalpies.", "A label such as Rb1 counts that element's sites, in the structure's order.", "The formation energy is relative to bcc Rb, Cu's fitted energy, diamond Si and O₂'s fitted energy.", "Our list of phases has no other structure of this formula, so none was compared.", "Its gap is called direct or indirect in the zone of the magnetic cell, which is twice as large as the crystal's primitive cell and folds its bands.", "In our tests on ten oxides and oxychlorides of divalent Cu, the gap in r²SCAN with a U missed measured ones by 0.4 eV on average, and was from 1.0 too narrow to 0.4 too wide.", "r²SCAN+U can choose the wrong magnetic order, or give one to a crystal that really has none."], "caution": "Some of these results are doubtful; see the notes after them.", "values": {"formation_energy_eV_per_atom": -2.322, "energy_above_hull_meV_per_atom": 0, "band_gap_eV": 2.18, "gap_is_direct": false, "least_direct_gap_eV": 2.21, "density_g_per_cm3": 3.68, "volume_Å3_per_atom": 18.51, "magnetic_order": "antiferromagnetic", "kind_of_order_is_decided_in_this_method": true, "net_moment_μB_per_formula_unit": 0.0, "dimensions_of_bonding": 3, "is_polar": false, "nearest_neighbours_Å": {"Si–O": 1.6, "Cu–O": 1.96, "Rb–O": 2.79}, "neighbours": {"Rb1": "8 O at 2.83 to 3.50 Å and 3 Si (1 at 3.36, 1 at 3.44 and 1 at 3.49 Å)", "Rb2": "6 O at 2.79 to 3.17 Å", "Cu": "4 O (2 at 1.96 and 2 at 1.97 Å) [CuO₄ square, angles 80 to 100°]", "Si": "4 O (1 at 1.60, 2 at 1.65 and 1 at 1.66 Å) [SiO₄ tetrahedron, angles 100 to 116°]", "O1": "2 Si at 1.66 Å (180° apart) and 4 Rb at 3.17 Å", "O2": "1 Si at 1.65 Å, 1 Cu at 1.97 Å (Si–O–Cu 90°) and 3 Rb (1 at 2.86, 1 at 3.03 and 1 at 3.19 Å)", "O3": "1 Si at 1.60 Å and 5 Rb (4 at 2.79 to 2.97 and 1 at 3.50 Å)", "O4": "1 Si at 1.65 Å, 1 Cu at 1.96 Å (Si–O–Cu 90°) and 4 Rb at 2.82 to 3.02 Å"}, "shortest_distances_of_other_pairs_Å": {"Cu–Si": 2.57, "Si–Si": 3.31, "Rb–Cu": 3.59, "Rb–Rb": 3.64}, "lowest_mixture_of_other_formulas": [{"formula": "Rb2SiO3", "space_group": "P2_1/c", "share_of_atoms": 0.857, "formation_energy_eV_per_atom": -2.572, "structure_is_from": "the Materials Project"}, {"formula": "CuO", "space_group": "C2/c", "share_of_atoms": 0.143, "formation_energy_eV_per_atom": -0.813, "structure_is_from": "the Materials Project"}], "energy_above_that_mixture_meV_per_atom": -2}, "structure": {"cell": {"a": 6.283, "b": 7.119, "c": 7.154, "alpha": 114.49, "beta": 100.52, "gamma": 107.75}, "sites": [["Rb", "2i", 0.1809, 0.4211, 0.7792], ["Rb", "2i", 0.4345, 0.9564, 0.723], ["Cu", "1a", 0, 0, 0], ["Si", "2i", 0.2825, 0.4203, 0.2751], ["O", "1h", 0.5, 0.5, 0.5], ["O", "2i", 0.0251, 0.2605, 0.2676], ["O", "2i", 0.2952, 0.6419, 0.2626], ["O", "2i", 0.3136, 0.2299, 0.0641]], "relaxed_in": "r²SCAN+U (U = 3 eV on Cu)", "before_relaxation": {"source": "a calculated one from the Materials Project", "space_group": "P-1", "cell": {"a": 6.373, "b": 7.22, "c": 7.296, "alpha": 114.55, "beta": 100.23, "gamma": 108.12}, "sites": [["Rb", "2i", 0.1776, 0.4225, 0.7849], ["Rb", "2i", 0.4314, 0.9565, 0.7219], ["Cu", "1a", 0, 0, 0], ["Si", "2i", 0.2846, 0.4199, 0.2768], ["O", "1h", 0.5, 0.5, 0.5], ["O", "2i", 0.0266, 0.2589, 0.2676], ["O", "2i", 0.2975, 0.6415, 0.2656], ["O", "2i", 0.3169, 0.231, 0.0675]]}}, "notes_on_the_results": {"notes": ["The lowest orders that were compared lie within 1 meV per magnetic atom of each other, so in this method the crystal would order only below about 10 K, if at all, unless other pairs of spins couple more strongly.", "The relaxed crystal is itself among the listed phases, one from the Materials Project, and the Materials Project or the COD lists a sample in its space group.", "Occupations of the d shells' natural orbitals, out of 1 for each spin, with U = 3 eV on Cu: Cu, majority 1.00 × 3, 0.99, 0.98 and minority 1.00 × 3, 0.97, 0.42.", "The electrons with a U may settle in several states, and this is the lowest that a search found in this cell."]}, "run_times": {"relaxation_and_ground_state": ["r²SCAN+U single point, 5 runs: from 11 s (14 atoms, 48 k-points, light settings) to 34 s (28 atoms, 24 k-points, spin-polarised, light settings) on 4 vCPUs, summing to 1.7 min.", "r²SCAN+U single point, 13 runs (spin-polarised): from 7 s (14 atoms, 48 k-points, light settings) to 46 s (28 atoms, 90 k-points) on 16 vCPUs (AMD EPYC), summing to 3.0 min.", "r²SCAN+U single point (14 atoms, 180 k-points, spin-polarised): 3 s on one H100 GPU.", "r²SCAN+U search for the lowest filling of the orbitals, 2 runs (spin-polarised, light settings): 9 s (14 atoms, 12 k-points) and 23 s (28 atoms, 6 k-points) on 4 vCPUs.", "r²SCAN+U relaxation (14 atoms, 48 k-points, spin-polarised, 5 steps): 53 s on 4 vCPUs (Intel Xeon Platinum 8488C).", "r²SCAN+U single point with band energies, 2 runs (28 atoms, 90 k-points, spin-polarised): 46 s (bands at 30 k-points) and 57 s (bands at 82 k-points) on 16 vCPUs (AMD EPYC).", "Together these used 88 vCPU-minutes and 3 s of an H100."]}}